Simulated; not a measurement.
{"formula": "Sc4Co2Au", "space_group": "R-3m", "property": "magnetocrystalline anisotropy and orbital moments", "method": {"name": "r²SCAN with spin–orbit coupling, in the projected form, by second variation, summed by tetrahedra", "program": "dft", "known_error": "On 20 ferromagnetic metals in our tests, given their measured structures and orders, it had the measured easy direction for 16 and the anisotropy constant within a factor of two for 10, but another order can reverse its sign. r²SCAN has no unique form for spins that can tilt. On 60 random magnets with small cells, in the DFT code but with smearing, older PAW data and coarser k-meshes, the spin–orbit part in its multicollinear form, which we trust less, differed from the projected form's by a median of 21%, and had the other sign for 6. In the projected form, second variation came within 10% of self-consistent runs for 56 of the 58 of those that had both."}, "notes": ["With so heavy an element, second variation can be a third off a self-consistent result.", "The anisotropy is for 0 K, and includes the dipolar energy. We haven't tested the orbital moments against measurements.", "An element's sites are numbered as they come in the structure.", "The remaining notes are on the crystal's structure and ground state.", "r²SCAN puts the magnetic metals Cr, Fe and Co too low in energy beside many of their compounds, so one that has been made can seem unstable, most of all where that element is among its competing phases.", "r²SCAN can give a metal moments that are too large, or that the real one lacks, and can choose the wrong order."], "caution": "The crystal's structure or ground state is in some doubt; see the notes after the results.", "structure": {"cell": {"a": 4.518, "c": 21.713}, "sites": [["Sc", "6c", 0, 0, 0.1315], ["Sc", "6c", 0, 0, 0.3838], ["Co", "6c", 0, 0, 0.2539], ["Au", "3a", 0, 0, 0]], "relaxed_in": "r²SCAN", "starting_structure": "a guess, made by putting other elements into a known structure and scaling its cell"}, "values": {"anisotropy_constant_MJ_per_m3": 1.63, "anisotropy_energy_meV_per_magnetic_atom": 0.65, "easy_axis": "[0.50 1 −0.07]", "hard_axis": "a", "direction_is_clear_of_the_k_point_error": true, "orbital_moments_μB": {"spins along [0.50 1 −0.07]": {"Sc1": -0.01, "Sc2": 0.003, "Co": 0.042, "Au": 0.006}, "spins along [121]": {"Sc1": -0.002, "Sc2": -0.005, "Co": 0.044, "Au": 0.001}}}, "ground_state": {"method": "r²SCAN", "program": "dft", "energy_above_hull_meV_per_atom": 156, "magnetic_order": "antiferromagnetic"}, "notes_on_the_results": {"notes": ["In the calculated order, spins are opposed in 2/3 of the Co–Co pairs at 4.32 Å and in 2/3 at 4.52 Å. The real crystal's pattern can be another.", "Spin–orbit coupling is added to the collinear state by second variation. In r²SCAN the spin moments within atomic spheres are Sc1 ±0.18, Sc2 ±0.03, Co ±1.13 μB.", "The easiest direction is [0.50 1 −0.07]. Spins along [121] cost 0.65 meV per magnetic atom more, and along a, the hardest, 0.77. The barrier between the first two is K = 1.63 MJ/m³, to within about 0.09 from the k-points and how they are summed. The order has less symmetry than the crystal, and this is for the domain whose spins are reversed by the shortest step along [110] and kept by that along a.", "In meV per magnetic atom, the energy along [121] less that along [0.50 1 −0.07] is made of +0.58 from spin–orbit coupling in second variation with smearing, +0.07 from removing the smearing and +0.00 from the dipolar fields between the atoms (without a sample's shape). Half the change in each element's spin–orbit energy is Sc −0.03, Co −0.01, Au +0.60. That splits what two elements cause together equally between them, and would add up to the first part if second order were exact.", "Orbital moments are means over a site's atoms, projected on orthogonalised (Löwdin) atomic orbitals, in second variation, and positive where parallel to the atom's spin.", "The dipolar part is summed over the spin density of the run without spin–orbit coupling. It leaves out each atom's field on itself, taking an atom to be all the points that lie nearest to it.", "In its projected form, r²SCAN sees the spin density only along the direction that is being tested, so a tilt of the spins away from that direction has no exchange field.", "The finest k-mesh has 5,184 points. The directions' energies are summed on it by tetrahedra, which have no smearing but converge more slowly with the k-mesh. The density, the spin and orbital moments and the elements' shares have a Gaussian smearing of 0.1 eV. The PAW data and the cutoff, of 561 eV, are the defaults of the DFT code.", "The remaining notes are on the crystal's structure and ground state.", "In its magnetic order, a distortion strains the crystal by up to 0.4% and shifts atoms by up to 0.02 Å, which is averaged out in the structure that is given."]}, "run_times": {"this_property": ["r²SCAN single point (14 atoms, 192 k-points, spin-polarised): 49 s on 8 vCPUs (Intel Xeon).", "NumPy and SciPy, dipolar sum over the spin density: 6 s on 8 vCPUs (Intel Xeon).", "r²SCAN single point with force-theorem magnetic anisotropy, continued from the converged state, 2 runs (14 atoms, 192 k-points, spin-polarised): 9.5 min (1,536-point k-mesh for the non-self-consistent bands) and 59 min (5,184-point k-mesh for the non-self-consistent bands) on 8 vCPUs (Intel Xeon).", "Together these used 9.3 vCPU-hours."]}}